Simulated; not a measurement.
{"film": "amorphous In–Zn oxide (In:Zn = 2:1)", "defect": "two H in an oxygen vacancy", "method": "Plane-wave PAW DFT in VASP 6.6.1, with the potentials In_d, Ga_d_GW, Zn, O and H, at 450 eV, in a periodic amorphous cell of about 72 metal atoms, made self-consistent at the one k-point (¼, ¼, ¼). Each run begins with a rough one in PBEsol, which in a charged cell gives a BRMIX warning, as it starts from neutral atoms. Every run is a single point at a structure that r²SCAN relaxed in our DFT code, in a cell that a learned potential had quenched. A defect's structure is a minimum from a search about one site. It needn't be the lowest there, nor its charge the stable one. The cell has one defect for about 100 O, and a uniform background cancels any charge. Its O are matched to the perfect film's by the least movement, which also names any vacant site, and a distance from the defect is from the nearest of that site and its H. r²SCAN and LAK are meta-GGAs, and HSE06 is a screened hybrid. A shift is a core electron's binding energy, as XPS sees it, less its element's mean in the perfect cell. An initial-state shift has no hole, and is that of the depth of r²SCAN's 1s level, for the metals too. A shift with the hole comes from the cost in total energy of taking an electron from one atom's O 1s, In 3d, Ga 2p or Zn 2p shell and out of the cell, while the valence electrons relax, without spin, and the atoms and the other core electrons are held. That cost less the 1s level's depth is set against its mean over eight O, or two atoms of that metal, drawn at random from the perfect cell, and the difference is added to the initial-state shift. A defect's cell is aligned with the perfect one on the levels of the half of the atoms that lie furthest from the defect. The atoms described are any hydroxyl's O, the nearest metal to any H on metal and, where electrons are trapped, the nearby metal or pair of metals whose spheres gain most s electrons in r²SCAN. Beside an H, those must also match the metals that hold the electrons in our DFT code. If that leaves no O or no metal, the most changed one is added, which is that within 4 Å whose 1s level the defect moves most, up or down. In, Ga and Zn count as bonded to O within 2.65, 2.35 and 2.5 Å, and to H within 2.45, 2.2 and 2.25, and H to O within 1.3.", "film's_making": "The film is modelled by 8 cubic, periodic and stoichiometric cells of 168 atoms, with no surface and no hydrogen of their own. A learned potential cooled each from a melt, at 30 K/ps from 1,900 to 700 K, at no pressure. Most compositions were cooled more slowly, but those like this one then tend to crystallise. r²SCAN relaxed the cells to zero pressure, though a cube keeps a shear stress of about 1 GPa, and aged them: it put a vacancy (neutral, and +2) or a proton at each O, or a hydride beside each metal atom, relaxed, undid that and relaxed again, and kept any form that was over 0.04 eV lower with no O–O or metal–metal bond. A wider search can still find lower ones. A sputtered or ALD film isn't made so, and its structure may differ.", "known_errors": "An initial-state shift can have the wrong sign beside a defect: in our first 450 or so defects, r²SCAN's hole added 0.4 to 1.0 eV at a hydroxyl, and took 0.3 to 1.0 eV from a metal with trapped electrons, 0.2 ± 0.1 from a hydride's metal and 0.1 ± 0.2 from an O beside a vacancy. Beside a charged defect that was alone, with no free carriers, the shifts would be roughly 0.2 eV higher for each positive charge and lower for each negative one, which can be 100% of them, and that isn't added. The few drawn atoms leave the zero of the shifts with a hole unsure by about 0.04 eV, or 8% of a shift of 0.5 eV. In five defects' cells, a cutoff of 600 eV or four k-points moved r²SCAN's shifts by at most 0.01 eV, or 2% of their mean size. Between gases, such shifts were within about 5% of those of PySCF with all electrons, though each metal had only two or three gases. No larger cell was tried, and no second code has repeated a film.", "lab_check": "Against hydroxyls' measured O 1s shifts in eight crystalline hydroxides and oxyhydroxides, r²SCAN's were 14% (0.16 eV) off on average, mostly too small, which passes our bar of 25%. LAK's and HSE06's were 12% off. In amorphous InGaZnO₄, ZnGa₂O₄ and ZnAl₂O₄, seven separations of O 1s from a metal's line, less the same in that metal's own oxide, were 92% (0.23 eV) off in r²SCAN, which misses that bar, though the sources themselves scatter by 0.1 to 0.3 eV. The shifts of metal–metal bonds in GaSe and InSe had the right sign and were 33% too small, but are too few for a test. No shift at a vacancy or a hydride was checked.", "series": "XPS shifts: pairs of H in oxygen vacancies in amorphous In–Zn oxide (In:Zn = 2:1)", "cell": {"name": "cell 5, site 156", "atoms_with_no_defect": "In48 Zn24 O96", "side_Å": 12.98, "film's_density_g/cm³": 6.48}, "charge": "+2", "hydrogen_is": "one H on metal and a hydroxyl", "metals_about_the_vacant_site_in_the_perfect_film": "In4", "atoms_within_4_Å_of_the_defect_or_described_below,_by_their_numbers_in_this_cell,_xyz_in_Å": "the vacant site: 0.21 -0.13 0.53; H 167: 0.00 0.00 0.00; H 168: 0.65 -0.27 -2.70; O 85: 1.21 0.38 -3.17; In 31: -1.17 1.34 -0.04; O 103: -0.21 -1.85 -2.31; In 41: 0.90 -2.00 -0.54; In 16: 2.05 0.37 1.88; Zn 50: 0.67 2.17 -2.78; O 147: 2.46 -1.13 0.52; O 98: -0.28 -2.59 1.09; In 30: 1.32 -2.59 -3.64; O 148: 0.26 0.47 3.06; In 2: -0.36 -1.52 2.81; O 136: 2.69 -2.06 -2.06; In 42: 3.41 -0.25 -3.33; In 4: -2.19 -0.96 -2.57; O 161: 1.44 2.40 1.34; O 117: -2.27 1.04 -1.84; O 110: -0.13 2.94 -1.13; Zn 66: -0.65 -0.64 -5.57; O 107: -2.03 0.12 -4.47; O 133: -3.09 0.59 0.75; O 145: 2.81 -1.68 -4.81; O 157: -1.63 2.69 1.44; O 158: 0.04 -2.48 -5.39; O 165: -2.70 -2.23 -0.49; O 162: -2.40 -0.88 2.88; O 91: 3.99 1.02 -1.79; Zn 71: -0.07 2.95 2.55; Zn 49: -3.35 -1.30 1.12; O 72: 3.28 1.06 -5.06; O 75: -0.65 3.12 -3.87; O 76: 2.25 3.24 -3.36; O 149: 1.48 -2.62 3.32", "atoms": [{"line": "O 1s of atom 85", "is": "a hydroxyl's O", "neighbours_(and_how_many_O_each_metal_has)": "Zn at 1.91 Å (4 O), In at 2.29 Å (6 O); H at 0.974 Å", "from_the_defect_Å": 0.97, "in_the_perfect_film": "Zn at 1.91 Å (4 O), Zn at 2.01 Å (4 O), In at 2.30 Å (6 O)", "moved_from_there_Å": 0.46, "initial-state_shift_in_r²SCAN_eV": 0.43, "of_which_the_change_from_the_perfect_film_eV": 0.72, "shift_with_the_hole_eV": {"r²SCAN": 1.31, "LAK": 1.5, "HSE06": 1.3}}, {"line": "In 3d of atom 31", "is": "the nearest metal to an H on metal", "neighbours": "O at 2.06, 2.13, 2.20 and 2.21 Å; H at 1.77 Å; nearest metal Zn at 3.24 Å", "from_the_defect_Å": 1.77, "in_the_perfect_film": "O at 2.07, 2.07, 2.11, 2.20 and 2.22 Å; nearest metal Zn at 3.23 Å", "moved_from_there_Å": 0.05, "initial-state_shift_in_r²SCAN_eV": 0.24, "of_which_the_change_from_the_perfect_film_eV": 0.25, "shift_with_the_hole_eV": {"r²SCAN": 0.17, "LAK": 0.16, "HSE06": 0.13}}], "other_atoms_within_4_Å": {"columns": "the atom (and its neighbours), its distance from the defect in Å, its initial-state shift in r²SCAN, and the change in that from the perfect film, in eV", "rows": ["O 103 (In3) 1.84 0.55 0.37", "In 41 (5 O and 1 H, was 6 O) 2.26 0.32 0.20", "In 16 (5 O, was 6 O) 2.34 0.18 0.15", "Zn 50 (4 O) 2.43 0.05 -0.12", "O 147 (In3, was In4) 2.47 -0.25 0.23", "O 98 (In2Zn2) 2.57 0.10 0.38", "In 30 (5 O) 2.60 0.15 0.24", "O 148 (In3, was In3Zn) 2.61 0.37 0.37", "In 2 (5 O, was 6 O) 2.73 0.05 0.03", "O 136 (In4) 2.79 -0.14 0.09", "In 42 (6 O) 2.83 -0.20 0.08", "In 4 (6 O) 2.93 0.33 -0.02", "O 161 (In2Zn2) 2.93 -0.01 0.21", "O 117 (In4) 3.09 0.44 0.03", "O 110 (In2Zn2) 3.15 0.61 -0.02", "Zn 66 (4 O) 3.17 0.63 0.33", "O 107 (In3Zn) 3.23 0.19 0.10", "O 133 (In3Zn) 3.24 -0.33 0.05", "O 145 (In3Zn) 3.34 -0.22 0.17", "O 157 (In3Zn) 3.46 -0.18 -0.01", "O 158 (In2Zn2) 3.54 0.61 0.31", "O 165 (In2Zn2) 3.54 0.28 0.04", "O 162 (In3Zn) 3.59 0.22 0.01", "O 91 (In3) 3.70 0.11 0.02", "Zn 71 (4 O, was 5 O) 3.70 0.18 0.17", "Zn 49 (4 O) 3.76 -0.22 -0.03", "O 72 (In3Zn) 3.78 -0.28 -0.02", "O 75 (In2Zn2) 3.81 -0.17 -0.03", "O 76 (In2Zn2) 3.91 0.52 -0.04", "O 149 (In3Zn) 3.95 -0.27 0.23"]}, "initial-state_shifts_in_r²SCAN_of_the_cell's_94_O_other_than_a_hydroxyl's": {"mean_change_from_the_perfect_film_of_the_20_within_4_Å_eV": 0.12, "greatest_eV": {"here": 0.81, "at_the_same_sites_in_the_perfect_film": 0.73}, "number_over_+0.8_eV": {"here": 1, "at_the_same_sites_in_the_perfect_film": 0}}, "rough_addition_to_the_shifts_beside_the_defect_if_it_were_alone,_with_no_background_or_free_carriers,_as_a_point_charge_in_the_film's_calculated_static_permittivity_eV": 0.37, "mean_seconds_for_one_hole_on_16_vCPUs,_with_the_last_two_starting_from_r²SCAN's_orbitals": {"the start in PBEsol": 288, "r²SCAN": 545, "LAK": 648, "HSE06": 2834}, "run_times": ["r²SCAN ground state, with core levels and field gradients, in VASP, 2 runs (168 to 169 atoms): 634 to 785 s each on 16 vCPUs (AMD EPYC).", "single points with a core hole in r²SCAN, then LAK, then HSE06, in VASP, 2 runs (169 atoms): 3,715 to 4,920 s each on 16 vCPUs (AMD EPYC, Intel Xeon).", "LAK ground state, with core levels and field gradients, in VASP (169 atoms): 796 s on 16 vCPUs (AMD EPYC).", "HSE06 ground state, with core levels and field gradients, in VASP (169 atoms): 2,804 s on 16 vCPUs (AMD EPYC)."]}